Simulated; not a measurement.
{"formula": "AgAlTeSe", "space_group": "I2_12_12_1", "property": "band gap", "method": {"name": "HSE06, without phonons or spin–orbit coupling, but for the values that name the coupling", "program": "dft", "known_error": "In our tests on 80 compounds of Cu or Ag, HSE06 missed the measured gap by 0.35 eV on average, and was usually too narrow."}, "notes": ["The change that spin–orbit coupling makes to the gap is from HSE06 made self-consistent with it."], "structure": {"cell": {"a": 6.075, "b": 6.28, "c": 11.387}, "sites": [["Ag", "4c", 0, 0.25, 0.1105], ["Al", "4c", 0, 0.25, 0.6165], ["Te", "4a", 0.733, 0, 0.25], ["Se", "4b", 0.25, 0.9593, 0]], "relaxed_in": "r²SCAN+rVV10", "starting_structure": "a calculated one, made by putting other elements into a structure from the Materials Project or the Crystallography Open Database and relaxing it with the learned potential PET-OMat"}, "values": {"band_gap_eV": 2.07, "gap_type": "direct", "valence_top_at": "Γ", "conduction_bottom_at": "Γ", "least_direct_gap_eV": 2.07, "band_gap_with_spin_orbit_eV": 1.89, "least_direct_gap_with_spin_orbit_eV": 1.89}, "ground_state": {"method": "r²SCAN+rVV10", "program": "dft", "energy_above_hull_meV_per_atom": 27, "band_gap_eV": 1.59, "band_gap_with_spin_orbit_eV": 1.45, "magnetic_order": "none"}, "run_times": {"this_property": ["HSE06 single point with band energies, 2 runs (8 atoms): 24 s (16 k-points, bands at 1 k-point) and 45 s (48 k-points, bands at 2 k-points) on 16 vCPUs (AMD EPYC).", "HSE06+SOC single point with band energies (8 atoms, 16 k-points, bands at 1 k-point): 80 s on 16 vCPUs (AMD EPYC).", "Together these used 40 vCPU-minutes."]}}